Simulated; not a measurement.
{"formula": "BaLaON", "space_group": "Pca2_1", "property": "piezoelectric response", "method": {"name": "r²SCAN, from the Berry phases and stresses of strained cells, the Born charges and the vibrations at Γ, at 0 K", "program": "dft", "known_error": "In our tests of r²SCAN on three crystals like wurtzite, d₃₃ was 2 to 20% from the measured one, and a soft crystal's coefficients, or those whose electrons' and atoms' parts largely cancel, can be much further off."}, "notes": ["The coefficients are the independent ones of one domain, in Voigt's notation, with x along a and y in the plane of a and b. e is for a held strain, and d for a free crystal. Both change sign in the inverted crystal.", "The remaining notes are on the crystal's structure and ground state.", "The gap in r²SCAN is typically 20 to 30% too narrow, by our tests."], "values": {"largest_longitudinal_e_C_per_m2": 2.43, "largest_longitudinal_d_pC_per_N": 153, "largest_shear_d_pC_per_N": 163, "size_of_hydrostatic_d_pC_per_N": 45.3, "largest_longitudinal_g_mV_m_per_N": 257, "largest_thickness_coupling_k2_percent": 34.8, "largest_shear_thickness_coupling_k2_percent": 51.3, "largest_clamped_film_e31f_C_per_m2": 2.86, "largest_harvesting_figure_GPa": 28.0, "e_C_per_m2": {"e15": 0.04, "e24": 0.08, "e31": 0.3, "e32": 0.34, "e33": -2.43}, "d_pC_per_N": {"d15": 1.1, "d24": 2.4, "d31": 58.4, "d32": 49.2, "d33": -153}, "elastic_constants_GPa": {"C11": 98.7, "C12": 79.5, "C13": 61.3, "C22": 95.7, "C23": 58.9, "C33": 58.2, "C44": 31.6, "C55": 35.0, "C66": 7.7}}, "structure": {"cell": {"a": 7.524, "b": 8.709, "c": 5.713}, "sites": [["Ba", "4a", 0.084, 0.1315, 0], ["La", "4a", 0.0858, 0.6177, -0.0078], ["O", "4a", 0.068, 0.1403, 0.5288], ["N", "4a", 0.095, 0.6073, 0.5669]], "relaxed_in": "r²SCAN", "starting_structure": "a calculated one from the Open Quantum Materials Database"}, "ground_state": {"method": "r²SCAN", "program": "dft", "energy_above_hull_meV_per_atom": 52, "magnetic_order": "none"}, "notes_on_the_results": {"notes": ["The longitudinal e is largest in size along c, at −2.43 C/m². Of that, +0.50 comes from the electrons with the atoms held, and −2.93 from the atoms' shifts.", "A plate's most nearly longitudinal thickness vibration has a coupling k² of up to 34.8%, with the plate's normal along c. Along it, the static permittivity with the cell held is 21.5, and the stiffness against stretching is 58 GPa. A shear thickness vibration's k² is up to 51.3%, with the normal along (x, y, z) = (0.54, 0.31, 0.78). Its motion is along (x, y, z) = (−0.63, −0.35, 0.69), with an e of 1.14 C/m² in size and a stiffness at zero field of 7.7 GPa. The static permittivity along that normal is 18.2.", "In a film that its substrate holds in the plane, the transverse coefficient e₃₁,f, which is the charge on its faces for a stretch in the plane, is up to 2.86 C/m² in size, with the film's normal along c. With that normal, e₃₁,f is +2.86 C/m² for a stretch along (x, y, z) = (1.00, 0.00, 0.00), against +2.80 for one across that. Of the +2.86, −0.75 comes from the electrons with the atoms held, and +3.61 from the atoms' shifts. The harvesting figure e₃₁,f²/ε is up to 28.0 GPa, with the normal along c, where the film's relative permittivity is 32.9.", "In size, the largest longitudinal d is 153 pC/N, along c. The largest voltage coefficient g of a plate with electrodes on its faces, which is d over the free crystal's permittivity, both along its normal, is 257 mV m/N, along c. The largest shear coefficient of any cut is 163 pC/N in size, with the field along (x, y, z) = (0.58, 0.00, 0.82), and the shear in a plane that contains the field. The hydrostatic coefficient, which is the polarisation that an equal pressure on all sides gives, is 45.3 pC/N in size. For a field along the polar axis, in whichever sense gives the larger result, the least of the three principal strain coefficients is −58.4 pC/N."]}, "run_times": {"this_property": ["r²SCAN DFPT Γ-point phonons, permittivity and Born charges with their ground state (16 atoms, 60 k-points, further k-points of its own for the field's response): 1.8 min on 16 vCPUs (AMD EPYC).", "r²SCAN single point with Berry-phase polarisation (16 atoms, 120 k-points): 39 s on 4 vCPUs (AMD EPYC).", "r²SCAN single point with Berry-phase polarisation, 6 runs (16 atoms, 120 k-points): 15 to 18 s each on 16 vCPUs (AMD EPYC), summing to 98 s.", "Together these used 57 vCPU-minutes."]}}